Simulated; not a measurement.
{"formula": "Cu2InBS4", "space_group": "I-4", "property": "lattice thermal conductivity", "of": {"temperature_K": 300}, "method": {"name": "the phonons' Boltzmann equation with three-phonon, four-phonon and isotope scattering, and wave-like tunnelling between branches, on forces from r²SCAN", "program": "The DFT code, phono3py 4.13 and FourPhonon 1.3, with our own scripts for the force constants", "known_error": "In our test of r²SCAN near 300 K on 44 crystals that are bonded in three dimensions, it lay typically 13% above single crystals' measured values and 50% above polycrystals', and one in ten was off by a factor of 2."}, "notes": ["The crystal is taken as perfectly ordered, and any mixing of its elements on one kind of site, as in a solid solution, would usually lower the conductivity, and greatly if their masses differ widely.", "The conductivity is a mean over directions, for the perfect lattice as it is at 0 K, whether or not that survives to this temperature.", "The force constants were fitted to the forces in 178 randomly displaced supercells, with Born charges found by perturbation theory with r²SCAN.", "The strongest bonds set the cubic forces' share, which says little of a loosely held atom.", "The carriers' medians are weighted by the heat that each mode carries, and that of the free path needn't be the product of the other two. These medians follow whichever modes still carry the heat, so more scattering can raise them.", "Branches are counted from the lowest at each wavevector.", "The phonons' mesh has 1,210 wavevectors, and a listed mode's share of the heat is that of all its equivalent wavevectors together. The modes nearest Γ also stand for the longer waves that the mesh misses, so their shares, and those of the lowest frequencies, depend on the mesh.", "Tunnelling between branches is in the conductivity, and is left out of the shares of the heat and of the medians.", "The grains' walls are taken to scatter every phonon. The values by axis within one grain have the bulk crystal's tunnelling.", "An element's sites are numbered in the order in which the structure lists them.", "Wavevectors q are in the reciprocal axes of the conventional cell.", "The remaining notes are on the crystal's structure and ground state.", "r²SCAN puts Cu's and Ag's filled d levels too high, so such a compound's gap is typically 0.6 to 1.1 eV too narrow, and can close."], "structure": {"cell": {"a": 5.22, "c": 10.256}, "sites": [["Cu", "2a", 0, 0, 0], ["Cu", "2c", 0, 0.5, 0.25], ["In", "2b", 0, 0, 0.5], ["B", "2d", 0, 0.5, 0.75], ["S", "8g", 0.2027, 0.2654, 0.8564]], "relaxed_in": "r²SCAN", "starting_structure": "a calculated one, made by putting other elements into a structure from the Materials Project or the Crystallography Open Database and relaxing it with the learned potential PET-OMat"}, "values": {"conductivity_W_per_m_K": 4.3, "conductivity_by_axis_W_per_m_K": {"a": 4.3, "b": 4.3, "c": 4.2}, "isotopically_pure_conductivity_W_per_m_K": 4.3, "conductivity_in_100_nm_grains_W_per_m_K": 2.4, "conductivity_by_axis_within_one_100_nm_grain_W_per_m_K": {"a": 2.5, "b": 2.5, "c": 2.2}, "frequency_below_which_heat_is_carried_in_100_nm_grains_cm-1": {"50%": 54, "90%": 79}, "percent_of_heat_by_the_lowest_three_branches_in_100_nm_grains": 90, "lattice_thermal_diffusivity_mm2_per_s": 2.1, "isochoric_heat_capacity_MJ_per_m3_K": 2.03, "heat_carriers": {"median_free_path_nm": 64, "median_speed_km_per_s": 2.5, "median_lifetime_ps": 23, "percent_of_heat_capacity_that_carries_half_the_heat": 0.55}, "frequency_below_which_heat_is_carried_cm-1": {"50%": 48, "90%": 69}, "percent_of_heat_by_frequency_cm-1": {"0 to 20": 6, "20 to 30": 13, "30 to 40": 18, "40 to 50": 20, "50 to 60": 20, "60 to 70": 14, "70 to 80": 3, "80 to 90": 2, "over 90": 4}, "percent_of_heat_by_branch": {"1": 32, "2": 36, "3": 26, "4": 0, "5": 2, "6": 1, "7 to 24": 3}, "modes_that_carry_the_most_heat": [{"branch": 3, "at": "q = (1/11, 0, 1/5)", "equivalent_wavevectors": 8, "frequency_cm-1": 49, "speed_km_per_s": 5.1, "lifetime_ps": 32, "percent_of_heat": 6.4}, {"branch": 3, "at": "q = (1/11, 0, 0)", "equivalent_wavevectors": 4, "frequency_cm-1": 30, "speed_km_per_s": 5.1, "lifetime_ps": 44, "percent_of_heat": 4.7}, {"branch": 3, "at": "q = (0, 0, 1/5)", "equivalent_wavevectors": 2, "frequency_cm-1": 35, "speed_km_per_s": 5.2, "lifetime_ps": 68, "percent_of_heat": 4.4}, {"branch": 1, "at": "q = (1/11, 0, 1/5)", "equivalent_wavevectors": 8, "frequency_cm-1": 20, "speed_km_per_s": 2.3, "lifetime_ps": 80, "percent_of_heat": 3.2}, {"branch": 3, "at": "q = (1/11, 1/11, 1/5)", "equivalent_wavevectors": 8, "frequency_cm-1": 60, "speed_km_per_s": 5.0, "lifetime_ps": 19, "percent_of_heat": 3.2}, {"branch": 1, "at": "q = (1/11, 1/11, 0)", "equivalent_wavevectors": 4, "frequency_cm-1": 20, "speed_km_per_s": 2.4, "lifetime_ps": 140, "percent_of_heat": 3.0}, {"branch": 2, "at": "q = (1/11, 0, 0)", "equivalent_wavevectors": 4, "frequency_cm-1": 19, "speed_km_per_s": 3.3, "lifetime_ps": 62, "percent_of_heat": 2.7}, {"branch": 3, "at": "q = (1/11, 1/11, 0)", "equivalent_wavevectors": 4, "frequency_cm-1": 45, "speed_km_per_s": 5.2, "lifetime_ps": 20, "percent_of_heat": 1.9}], "heat_capacity_weighted_anharmonic_linewidth_percent_of_frequency": 3.5, "cubic_forces_at_classical_thermal_displacements_percent_of_harmonic": 18, "four_phonon_percent_of_heat_carrying_phonons_scattering": 14, "tunnelling_percent_of_conductivity": 3}, "ground_state": {"method": "r²SCAN", "program": "dft", "energy_above_hull_meV_per_atom": 27, "magnetic_order": "none"}, "notes_on_the_results": {"notes": ["The conductivity would be 16% higher without four-phonon scattering, and unchanged in the relaxation-time approximation.", "Our own correction for the longest sound waves, which phono3py's mesh samples poorly, gives 15% of the conductivity.", "Tunnelling isn't calculated again for the mean values without four-phonon scattering, with one isotope of each element and in grains, but is held at 0.15 W/(m K).", "By the fitted force constants, the lowest optical mode at Γ is 76 cm⁻¹, moving the atoms mostly perpendicular to c, with 67% of its kinetic energy on Cu (48% on Cu2 and 19% on Cu1), 19% on In and 14% on S; and the lowest mode of the waves that double the cell, at the zone-boundary point q = (0, 0, 1), is 65 cm⁻¹, moving the atoms mostly perpendicular to c, with 43% of its kinetic energy on In, 35% on Cu (20% on Cu2 and 15% on Cu1) and 20% on S.", "A separate calculation of its harmonic spectrum, by frozen waves, found no imaginary mode at its own wavevectors."]}, "run_times": {"this_property": ["Drawing of randomly displaced supercells: 1 s on 4 vCPUs (Intel Xeon).", "r²SCAN single point, 78 runs: from 9 s to 22 s (both of those: 40 atoms, 12 k-points) on 16 vCPUs (AMD EPYC), summing to 16 min.", "r²SCAN single point, 104 runs: from 14 s (24 atoms, 16 k-points) to 53 s (32 atoms, 12 k-points) on 4 vCPUs, summing to 41 min.", "r²SCAN DFPT permittivity and Born charges with their ground state (8 atoms, 5×5×5 k-mesh, further k-points of its own for the field's response): 50 s on 4 vCPUs (AMD EPYC 9R45).", "phono3py and FourPhonon, phonon Boltzmann transport with three-phonon scattering and randomly sampled four-phonon processes, after a fit of force constants to given forces (8 atoms, 1,210 three-phonon q-points): 4.8 min on 16 vCPUs (AMD EPYC).", "Together these used 8.2 vCPU-hours."]}}